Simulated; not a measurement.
{"formula": "Sr2RhPd3Ga4", "space_group": "P-4m2", "property": "Bader charges", "method": {"name": "r²SCAN, with Bader's analysis of the density", "program": "our DFT code", "known_error": "In our tests on over 100 crystals, our DFT code's and VASP's mean charges of an element differed by 0.01 e in the median, and by about 0.3 e at most, in perchlorates, where our DFT code's match a calculation with all the electrons."}, "notes": ["Sites are numbered by element in the order of the structure's list, and are given only where an element's atoms differ by 0.05 e or more.", "A Bader charge is not an oxidation state: in a salt it's usually smaller, and in an alloy it also counts how the atoms share the space.", "Our own script averages the atoms' charges, and gives any maximum of the density on a bond between two like atoms of a non-metal or metalloid to those atoms.", "Electrons between the atoms, as in an electride, count as an atom's unless the density has a maximum there."], "values": {"mean_charges_e": {"Sr": 1.41, "Rh": -0.78, "Pd": -0.94, "Ga": 0.2}, "charges_of_unlike_sites_e": {"Pd1": -0.71, "Pd2": -1.06}, "mean_basin_volumes_Å3": {"Sr": 18.2, "Rh": 21.9, "Pd": 23.3, "Ga": 16.9}}, "structure": {"cell": {"a": 4.334, "c": 10.424}, "sites": [["Sr", "2g", 0, 0.5, 0.2459], ["Rh", "1a", 0, 0, 0], ["Pd", "1b", 0.5, 0.5, 0], ["Pd", "2g", 0, 0.5, 0.6313], ["Ga", "1c", 0.5, 0.5, 0.5], ["Ga", "1d", 0, 0, 0.5], ["Ga", "2g", 0, 0.5, 0.8785]], "relaxed_in": "r²SCAN", "starting_structure": "a calculated one from the Alexandria database"}, "ground_state": {"method": "r²SCAN", "program": "our DFT code", "energy_above_hull_meV_per_atom": 17, "magnetic_order": "none"}, "run_times": {"this_property": ["Our DFT code, r²SCAN single point with Bader charges (10 atoms, 432 k-points): 60 s on 4 vCPUs (AMD EPYC)."]}}